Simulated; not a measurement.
{"formula": "NaFe3O5", "space_group": "Pnnm", "property": "band gap", "method": {"name": "HSE06, without phonons or spin–orbit coupling", "program": "dft", "known_error": "In our tests on 44 magnetic insulators of 3d metals, HSE06 missed the measured gap, mostly an edge of absorption, by 0.7 eV on average, and was usually too wide."}, "notes": ["HSE06's band edges were sought on its k-mesh, at points where the ground state's bands lie at or near their edges, and where its own levels pointed to a narrower gap. So a place that symmetry doesn't fix is usually taken from those bands, and is only rough.", "Coordinates of k are in the reciprocal axes of the conventional cell.", "The remaining notes are on the crystal's structure and ground state.", "r²SCAN+U can choose the wrong magnetic order, or give one to a crystal that really has none."], "caution": "The crystal's structure or ground state is in some doubt; see the notes after the results.", "values": {"band_gap_eV": 2.33, "gap_type": "indirect", "valence_top_at": "zone-boundary point k = (0, 0.5, 0)", "conduction_bottom_at": "near k = (0.11, 0.41, 0.32)", "least_direct_gap_eV": 2.48, "least_direct_gap_at": "Γ", "sizes_of_the_largest_moments_within_atomic_spheres_μB": {"Fe": 4.0, "O": 0.2}}, "structure": {"cell": {"a": 10.299, "b": 12.552, "c": 3.015}, "sites": [["Na", "4g", 0.0205, 0.2381, 0], ["Fe", "2a", 0, 0, 0], ["Fe", "2d", 0, 0.5, 0.5], ["Fe", "4g", 0.2213, 0.6194, 0], ["Fe", "4g", 0.2612, 0.3628, 0], ["O", "4g", 0.1269, 0.4632, 0], ["O", "4g", 0.1641, 0.0797, 0], ["O", "4g", 0.2748, 0.7739, 0], ["O", "4g", 0.4118, 0.141, 0], ["O", "4g", 0.4328, 0.4029, 0]], "relaxed_in": "r²SCAN+U (U = 2.5 eV on Fe)", "starting_structure": "a calculated one from the Materials Project"}, "ground_state": {"method": "r²SCAN+U", "program": "dft", "energy_above_hull_meV_per_atom": 17, "band_gap_eV": 1.32, "magnetic_order": "antiferromagnetic"}, "notes_on_the_results": {"notes": ["The remaining notes are on the crystal's structure and ground state.", "The crystal's relaxation moved far from the starting structure."]}, "run_times": {"this_property": ["HSE06 single point with band energies (36 atoms, 24 k-points, bands at 6 k-points, spin-polarised): 56 s on 32 vCPUs (AMD EPYC)."]}}